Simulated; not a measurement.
{"formula": "K2NaMoO4", "space_group": "I-4", "property": "magnetic ground state among collinear orders", "method": {"name": "r²SCAN+U (U = 2.7 eV on Mo)", "program": "dft", "known_error": "On oxides and halides with a U in our tests, it told rightly whether a magnet has a net moment or is an antiferromagnet in 158 of 184, missed measured ordered moments by 0.3 μB on average, and gave an order to 10 of 11 that really have none. Its competing phases and elements may have used any of our builds. Put on one zero, their energies agreed within 0.13 meV per atom in nine of ten, but about one magnetic run in fifty ended in another state."}, "notes": ["The moments are spins alone, and a site's is that within a sphere whose radius is about 0.4 of its atom's shortest bond. That holds only a third to three quarters of a 4d or 5d ion's spin.", "The gap in r²SCAN+U may be too narrow, but a U on Mo or W can also open a gap in a crystal that is really a metal.", "A U can give moments to a compound with one d electron that really has none, as it does the metal SrVO₃, and VO₂, whose ions really pair."], "caution": "Some of these results are doubtful; see the notes after them.", "structure": {"cell": {"a": 6.081, "c": 7.517}, "sites": [["K", "2a", 0, 0, 0], ["K", "2c", 0, 0.5, 0.25], ["Na", "2b", 0, 0, 0.5], ["Mo", "2d", 0, 0.5, 0.75], ["O", "8g", 0.1645, 0.287, 0.6388]], "relaxed_in": "r²SCAN+U (U = 2.7 eV on Mo)", "starting_structure": "a calculated one from the Alexandria database"}, "values": {"magnetic_order": "antiferromagnetic", "kind_of_order_is_decided_in_this_method": true, "net_moment_μB_per_formula_unit": 0.0, "site_moments_μB": {"Mo": [0.4, -0.4], "O": [0.03, -0.03]}, "list_of_orders": [{"order": "the ground state's order (spins opposed in half of the Mo–Mo pairs at 5.71 Å and all at 6.08 Å)", "energy_meV_per_magnetic_atom": -1.0}, {"order": "spins opposed in half of the Mo–Mo pairs at 5.71 Å and half at 6.08 Å", "energy_meV_per_magnetic_atom": -0.7}, {"order": "spins opposed in all of the Mo–Mo pairs at 5.71 Å and none at 6.08 Å", "energy_meV_per_magnetic_atom": -0.2}, {"order": "parallel spins", "energy_meV_per_magnetic_atom": 0}]}, "ground_state": {"method": "r²SCAN+U", "program": "dft", "energy_above_hull_meV_per_atom": 32}, "notes_on_the_results": {"notes": ["By their coarse meshes of k-points, the list's energies can be several meV off.", "Spins are opposed in half of the Mo–Mo pairs at 5.71 Å and in all at 6.08 Å. The spins form alternating (110) layers, 4.3 Å apart.", "This is the lowest state found from five collinear starts. The list's distances and energies, per Mo, are from rougher runs with fewer k-points, on the structure relaxed from parallel spins. With the full k-points, and relaxed only where that promised a gain, this state lies 1.0 meV per Mo below parallel spins. Relaxing this order promised next to no gain, so its structure is the one to which the parallel start relaxed. The list leaves out the state without moments, which lies at +575.", "The electrons with a U may settle in several states, and this is the lowest that a search found in this cell."]}}